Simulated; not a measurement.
{"formula": "C7H9ClN4O4S", "space_group": "P-1", "property": "effective masses", "method": {"name": "r²SCAN+rVV10 without spin–orbit coupling or phonons, as the bare bands' conductivity masses, averaged over each edge's carriers at 300 K", "program": "The DFT code and BoltzTraP2 26.3.1"}, "notes": ["A carrier's mass is the harmonic mean over directions.", "The distance to the next band is the least at one k-point, among the states within 0.1 eV of the edge.", "A density-of-states mass gives the effective density of states at 300 K, and can lie under the conductivity mass where a band isn't parabolic.", "Coordinates of k are in the reciprocal axes of the conventional cell.", "The remaining notes are on the crystal's structure and ground state.", "In a crystal of molecules, the gap in r²SCAN+rVV10 was typically 35 to 45% narrower than by G₀W₀ in our tests."], "caution": "Some of these results are doubtful; see the notes after them.", "values": {"electron_mass_mₑ": 2.4, "electron_masses_by_direction_mₑ": {"at 7° from [011]": 1.3, "at 6° from the normal to the bc plane": 3.1, "at 5° from [01−1]": 6.8}, "electron_density_of_states_mass_mₑ": 2.6, "effective_density_of_conduction_states_at_300_K_per_cm3": 1.1e+20, "conduction_bottom_at": "zone-boundary point k = (0, 0.5, 0)", "distance_to_the_next_conduction_band_eV": 0.21, "hole_mass_mₑ": 19, "hole_masses_by_direction_mₑ": {"at 16° from b": 14, "at 19° from [10−1]": 16, "at 13° from [101]": 44}, "hole_density_of_states_mass_mₑ": 16, "effective_density_of_valence_states_at_300_K_per_cm3": 1.6e+21, "valence_top_at": "zone-boundary point k = (0.5, −0.5, 0)", "distance_to_the_next_valence_band_eV": 0.0}, "structure": {"cell": {"a": 7.476, "b": 8.55, "c": 8.852, "alpha": 104.44, "beta": 100.24, "gamma": 101.06}, "sites": [["C", "2i", 0.1297, 0.4902, 0.2661], ["C", "2i", 0.1488, 0.3621, 0.143], ["C", "2i", 0.1857, 0.796, 0.3937], ["C", "2i", 0.194, 0.6546, 0.2685], ["C", "2i", 0.2306, 0.3989, 0.0223], ["C", "2i", 0.2899, 0.5635, 0.0274], ["C", "2i", 0.3372, 0.2307, 0.495], ["H", "2i", 0.0668, 0.4647, 0.3611], ["H", "2i", 0.1015, 0.2335, 0.1404], ["H", "2i", 0.1148, 0.7737, 0.4865], ["H", "2i", 0.1929, 0.0641, 0.5917], ["H", "2i", 0.2474, 0.3026, 0.9242], ["H", "2i", 0.3123, 0.8054, 0.1477], ["H", "2i", 0.352, 0.6046, 0.9383], ["H", "2i", 0.4336, 0.1352, 0.2996], ["H", "2i", 0.4971, 0.3534, 0.3779], ["O", "2i", 0.0866, 0.9714, 0.7486], ["O", "2i", 0.2156, 0.9802, 0.016], ["O", "2i", 0.2698, 0.7841, 0.7978], ["O", "2i", 0.4131, 0.0716, 0.8561], ["N", "2i", 0.2567, 0.075, 0.5002], ["N", "2i", 0.2642, 0.9416, 0.3882], ["N", "2i", 0.2691, 0.6842, 0.147], ["N", "2i", 0.4274, 0.2398, 0.3807], ["S", "2i", 0.3129, 0.3963, 0.6327], ["Cl", "2i", 0.2475, 0.9516, 0.8563]], "relaxed_in": "r²SCAN+rVV10", "starting_structure": "a measured one from the Crystallography Open Database"}, "ground_state": {"method": "r²SCAN+rVV10", "program": "dft", "energy_above_hull_meV_per_atom": 526, "magnetic_order": "none"}, "notes_on_the_results": {"on_the_method": {"known_error": "We have no test on crystals of molecules or on bands as narrow as its holes', whose masses depend strongly on the functional, and whose real carriers often hop as small polarons."}}, "run_times": {"this_property": ["r²SCAN+rVV10 single point with band energies, 6 runs (52 atoms, 18 k-points): from 5 s (bands at 1 k-point) to 42 s (bands at 320 k-points) on 16 vCPUs, summing to 2.8 min.", "BoltzTraP2, band interpolation and Boltzmann transport (52 atoms, 6 bands, 422 irreducible k-points): 4 s on 4 vCPUs (AMD EPYC).", "Together these used 45 vCPU-minutes."]}}